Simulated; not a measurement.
{"formula": "Lu2Ir3Si5", "space_group": "Ibam", "property": "orbital make-up of the electronic states", "method": {"name": "r²SCAN, with Löwdin's projections of the states", "program": "our DFT code", "known_error": "In our tests on 61 crystals, our DFT code and VASP agreed within 0.05 eV on a centre and 1 point on a share nine times in ten, but another choice of orbitals often changes a share by 10 to 60% of itself, and typically moves a centre by 0.1 eV, or by 0.3 for an early metal's d and 0.7 for a metal's p."}, "notes": ["Our DFT code projects the states on free atoms' orbitals, made orthogonal by Löwdin's method, and our own script averages over energy, so counts and shares are approximate.", "A shell's centre is the mean energy of the middle 80% of its filled states, over all its element's atoms, and its marks are the means around their 10% and 90% points. Its count includes its share of the bonds, so a formally empty shell has one too.", "Energies are from the Fermi level, and states are counted down to −12 eV, or −17 for Lu 5d and Si 3p. A shell may have gaps between its marks, so its centre is a mean and needn't be a level. Weight in a distant band can pull a mark far out, and the centre too.", "Densities of states are of both spins, and are converged to about 5%, except beside narrow peaks and in dips. Those at the Fermi level are averaged over about 0.1 eV, so beside a steep edge they take in its tail.", "The rest of the states lies in shells that aren't named, such as most elements' outer s, or in no orbital, as between the atoms. Most metals' empty p shells aren't projected on, so their neighbours' counts and shares take in part of that weight.", "The d shell of Lu is wide enough to take in part of the neighbours' states, so its weight in the filled states and at the Fermi level can be too high.", "r²SCAN puts Lu's filled 4f levels too high, so their centre is too shallow.", "These states are calculated without spin–orbit coupling, which would split Ir 5d and Lu 4f."], "values": {"filled_shells": {"Lu 5d": {"electrons_per_atom": 2.3, "centre_eV": -3.34, "lower_mark_eV": -9.0, "upper_mark_eV": -0.5}, "Lu 4f": {"electrons_per_atom": 14.0, "centre_eV": -5.06, "lower_mark_eV": -5.1, "upper_mark_eV": -5.0}, "Ir 5d": {"electrons_per_atom": 8.1, "centre_eV": -3.85, "lower_mark_eV": -6.4, "upper_mark_eV": -1.6}, "Si 3p": {"electrons_per_atom": 2.8, "centre_eV": -4.5, "lower_mark_eV": -8.6, "upper_mark_eV": -1.0}}, "states_at_the_fermi_level_per_eV_per_atom": 0.31, "mean_states_per_eV_per_atom_in_ranges_from_the_fermi_level": {"−1.5 to 0 eV": 0.42, "−0.3 to 0 eV": 0.37, "0 to 0.3 eV": 0.3, "0 to 1.5 eV": 0.26}, "shares_at_the_fermi_level_percent": {"Si 3p": 34, "Ir 5d": 26, "Lu 5d": 24, "the rest": 16}, "states_at_the_fermi_level_per_eV_per_atom_of_its_element": {"Lu 5d": 0.37, "Lu 4f": 0.002, "Ir 5d": 0.27, "Si 3p": 0.21}}, "structure": {"cell": {"a": 9.955, "b": 11.268, "c": 5.75}, "sites": [["Lu", "8j", 0.2272, 0.3687, 0], ["Ir", "4a", 0, 0, 0.25], ["Ir", "8j", 0.1163, 0.6397, 0], ["Si", "4b", 0.5, 0, 0.25], ["Si", "8g", 0, 0.2264, 0.25], ["Si", "8j", 0.1556, 0.1054, 0]], "relaxed_in": "r²SCAN", "starting_structure": "a calculated one from the Materials Project"}, "ground_state": {"method": "r²SCAN", "program": "our DFT code", "energy_above_hull_meV_per_atom": 0, "magnetic_order": "none"}, "notes_on_the_results": {"notes": ["Within 1.5 eV of the Fermi level the density of states, per eV and atom and averaged over about 0.1 eV, is highest (0.50) at −1.05 eV. Within 1.5 eV of the Fermi level it is lowest (0.21) at +1.15 eV."]}, "run_times": {"this_property": ["Our DFT code, r²SCAN single point with density of states (20 atoms, 7×7×7 k-mesh, 13×13×13 k-mesh for the density of states): 2.1 min on 16 vCPUs (AMD EPYC)."]}}